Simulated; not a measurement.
{"formula": "AlVO4", "space_group": "C2/m", "property": "point defect", "of": {"defect": "Mg on Al's site"}, "method": {"name": "r²SCAN supercell at one k-point, searched from several starting structures in PBEsol, corrected for its size, and set against HSE06's band edges", "program": "VASP 6.6.1, with our DFT code for the band edges and the permittivity, and pydefect 0.10.1 for the correction", "known_error": "Twenty-four acceptors' levels were 0.26 eV from measured ones on average, and mostly too deep, and localised holes were up to 0.8 eV too deep; formation energies were 0.5 eV off for Schottky and Frenkel pairs, nearly all in halides, and a like calculation of neutral oxygen vacancies was 0.8 eV off."}, "notes": ["Charges from +1 to −1 were calculated, in a supercell of 96 atoms whose images lie 9.6 Å apart. There, at one mean-value k-point, away from Γ, VASP relaxed nine defect structures with PBEsol, and then, with r²SCAN, the best at each charge that the defect held. A relaxation stops, often at its first step in the second functional, once it is predicted to gain under 4 meV more in the first or 8 meV in the second, and that gain is counted. One that runs out of steps may have up to 50 meV left. The size correction (after Kumagai and Oba) uses a static permittivity of 11 to 32 by axis.", "The remaining notes are on the crystal's structure and ground state.", "In our tests on thirteen oxides of pentavalent V, the gap in r²SCAN was from 13% narrower than the measured one to 30% wider, and more often wider."], "caution": "Some of these results are doubtful; see the notes after them.", "values": {"host_band_gap_eV": 3.87, "stable_charges": [1, 0, -1], "transition_levels": [{"charges": "+1/0", "above_valence_band_eV": null, "below_conduction_band_eV": null}, {"charges": "0/-1", "above_valence_band_eV": 0.75, "below_conduction_band_eV": 3.12, "kind": "hole localised at the defect"}], "formation_energy_with_fermi_level_at_valence_band_top_eV": {"+1": 2.51, "0": 2.71, "-1": 3.46}, "formation_energy_with_fermi_level_in_mid_gap_eV": 1.52, "growth_for_these_energies": {"favours_the_defect": "most", "chemical_potentials_from_elements_at_0_K_eV": {"Mg": -5.39, "Al": -6.62}, "in_equilibrium_with": ["O₂ gas at 1000 K and 1 bar", "solid Mg₂V₂O₇ from the Materials Project"]}, "unpaired_electrons": {"+1": 0, "0": 1, "-1": 0}, "capture_of_a_carrier": {"charge_before": 0, "captures": "electron", "zero_phonon_line_eV": 3.12, "relaxation_energy_eV": 0.85, "mean_phonon_energy_meV": 71, "huang_rhys_factor": 11.9, "classical_barrier_to_nonradiative_capture_eV": 1.51, "emission_peak_if_radiative_eV": 2.27, "emission_width_at_300_K_eV": 0.62}}, "structure": {"cell": {"a": 11.665, "b": 3.601, "c": 6.372, "beta": 107.87}, "sites": [["Al", "4i", 0.2053, 0, 0.3179], ["V", "4i", 0.1012, 0, 0.7386], ["O", "4i", 0.0515, 0, 0.3465], ["O", "4i", 0.1405, 0, 0.0088], ["O", "4i", 0.2616, 0, 0.6476], ["O", "4i", 0.3667, 0, 0.3027]], "relaxed_in": "r²SCAN", "starting_structure": "a calculated one from the Alexandria database"}, "ground_state": {"method": "r²SCAN", "program": "our DFT code", "energy_above_hull_meV_per_atom": 11, "magnetic_order": "none"}, "notes_on_the_results": {"notes": ["Aligned by the mean electrostatic potential, HSE06's valence-band top lies 0.72 eV below r²SCAN's, and its conduction-band bottom 0.48 eV above r²SCAN's, whose gap is 2.68 eV with the supercell's settings. Unless it is said below, a deep level stays put while those edges move, so its depth changes by that edge's shift.", "The level (+1/0) isn't settled, since if the localised hole comes out too deep, it comes out too near the valence band. The crossing (+1/−1) doesn't depend on that, and lies 0.47 eV above the valence-band top. At the level (0/−1) the hole is localised on a single O (one with 1 Al and 2 V neighbours). Its energy is taken from the orbital that it empties, in the distorted cell with that orbital filled, since r²SCAN would spread it out, and moves with the valence-band top from r²SCAN to HSE06.", "At a charge of −1, it has 6 O at 1.93 to 2.15 Å, where Al had 6 O at 1.84 to 2.00 Å. At a charge of +1, it has 6 O at 1.85 to 2.24 Å, where Al had 6 O at 1.84 to 2.00 Å, and lies 0.4 Å off the site, and two O have formed a bond of 1.53 Å. At a charge of 0 the defect has the localised hole. 56% of its orbital is on one O, with 25% in all on two more O nearby. The first O's 2 bonds to V, of 1.71 to 2.42 Å, lengthen by between 0.07 and 0.28 Å, and its bond to Al, of 1.83 Å, lengthens by 0.04 Å. The O moves 0.22 Å relative to those neighbours.", "At a charge of 0 the defect can capture an electron from the conduction-band bottom, which frees 3.12 eV. The atoms then move, by 1.8 amu^½ Å in mass-weighted distance, and give 0.85 eV to phonons, so the emission peaks at 2.27 eV. Of that relaxation, 0.25 eV is the correction for the cell's size, mostly for the ions' polarisation beyond it. The motion and its forces are only those within the cell. By the forces that set off that motion, the phonons' mean energy is 71 meV, and so the Huang–Rhys factor is 12. That makes the band 0.58 eV wide at half its height in the cold, and 0.62 eV at 300 K. The two states' parabolas cross 1.5 eV up, which is the classical barrier to capture without light. Any error in HSE06's gap passes into these energies. Stiff modes rule the phonons' mean energy, so the Huang–Rhys factor is a lower bound. The electron is taken from its band's edge, though by this method it first traps itself in this crystal, by 0.48 eV, which would lower the zero-phonon line by as much. In our tests in GaN, this method's emission peaks were 0.15 to 0.9 eV too low.", "By this method a hole also traps itself in the perfect crystal, by 0.50 eV, so no more than the rest of its depth binds it to the defect.", "These numbers aren't settled, and are only for information. Counted from the valence-band top, the runs put the level (+1/0) at 0.20 eV.", "O₂ is taken as no richer than at 1000 K and 1 bar, and all else is at 0 K. With the Fermi level less than 0.42 eV below the conduction-band bottom its energy is below zero, so it would form until it had pushed the Fermi level back.", "The charge 0 is stable by only 0.28 eV, which is within this method's error, so it may not be stable at all. This Mg has no valence electron left to give once the defect's charge is −1, so at +1 the further holes are on the host's atoms. Only the nearest neighbours are listed, so longer bonds may be left out. In such a compound of V, HSE06's gap may be too wide as well as too narrow, and the levels' depths err with it. The edges' error also passes into the formation energies of charged states, and of those with a shallow or localised carrier.", "The remaining notes are on the crystal's structure and ground state.", "The crystal lies 11 meV per atom above another structure of this formula, one from the Materials Project in space group P-1."]}, "run_times": {"this_property": ["Our DFT code, r²SCAN single point (12 atoms, 80 k-points): 7 s on 4 vCPUs (Intel Xeon).", "Our DFT code, HSE06 single point with band energies (12 atoms, 80 k-points, bands at 8 k-points): 76 s on 16 vCPUs (Intel Xeon).", "Our DFT code, r²SCAN single point with band energies (12 atoms, 196 k-points, bands at 4 k-points): 13 s on 4 vCPUs (Intel Xeon).", "Our DFT code, r²SCAN DFPT Γ-point phonons, permittivity and Born charges with their ground state (12 atoms, 120 k-points, further k-points of its own for the field's response): 20 s on 16 vCPUs (AMD EPYC).", "pydefect, finite-size charge corrections, 17 runs: 2 to 7 s each on 4 vCPUs (Intel Xeon), summing to 53 s.", "Its runs, timed or not, include those on the perfect crystal, and any on an element, but not those behind its hull of competing phases."]}}